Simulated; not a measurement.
{"formula": "Be2Sn2As3P", "space_group": "C2", "property": "point defect", "of": {"defect": "As on P's site"}, "method": {"name": "DD-RSH-CAM supercell at one k-point, with the atoms held where r²SCAN left them after a search in PBEsol, and corrected for its size", "program": "VASP 6.6.1, with our DFT code for the band gap and the permittivities, and pydefect 0.10.1 for the correction"}, "notes": ["Charges from +2 to −2 were calculated, in a supercell of 48 atoms whose images lie 10.4 Å apart. There, at one mean-value k-point, away from Γ, VASP relaxed 15 defect structures with PBEsol, and then, with r²SCAN, the best at each charge that the defect held. A relaxation stops, often at its first step in the second functional, once it is predicted to gain under 4 meV more in the first or 8 meV in the second, and that gain is counted. One that runs out of steps may have up to 50 meV left. The size correction (after Kumagai and Oba) uses a static permittivity of 12.8 to 13.1 by axis.", "An electron that might trap itself beside it wasn't sought. Only the nearest neighbours are listed, so longer bonds may be left out."], "values": {"host_band_gap_eV": 1.38, "stable_charges": [0], "transition_levels": []}, "structure": {"cell": {"a": 12.473, "b": 5.562, "c": 5.561, "beta": 116.28}, "sites": [["Be", "4c", 0.1214, 0, 0.3804], ["Sn", "4c", 0.1241, 0.4876, 0.87], ["As", "2a", 0, 0.7955, 0], ["As", "4c", 0.2499, 0.7439, 0.6952], ["P", "2b", 0, 0.1954, 0.5]], "relaxed_in": "r²SCAN", "starting_structure": "a calculated one from the Open Quantum Materials Database"}, "ground_state": {"method": "r²SCAN", "program": "our DFT code", "energy_above_hull_meV_per_atom": 3, "magnetic_order": "none"}, "notes_on_the_results": {"notes": ["VASP then ran DD-RSH-CAM on one of the defect's structures and on the perfect cell, with the atoms held. Those are the states that were stable in r²SCAN or might become so, and the hybrid hasn't tested any other charge. The valence-band top is the perfect cell's highest level, moved by r²SCAN's step from its k-point to the true top, and the gap of 1.4 eV is DD-RSH-CAM's by our DFT code. These values leave out spin–orbit coupling, which narrows the ground state's gap by 0.09 eV. DD-RSH-CAM's share of exact exchange falls from 100% at short range to 9% at long range, which is the inverse of the crystal's electronic permittivity, and is half way between at 0.4 Å.", "The defect is neutral at every Fermi level, with no level found in the gap. No positive state was found to be stable in the gap. No negative state was found to be stable in the gap.", "Counting from the valence-band top, the study from r²SCAN's energies, in HSE06's gap of 1.4 eV, has no level in the gap.", "At a charge of 0, it has 2 Be at 2.26 Å and 2 Sn at 2.61 Å, where P had 2 Be at 2.19 Å and 2 Sn at 2.54 Å.", "The remaining notes are on the crystal's structure and ground state.", "At its size, the gap in r²SCAN is typically 20 to 40% too narrow, by our tests, and can be under half the real one."], "on_the_method": {"known_error": "This sort of defect wasn't checked systematically, but donors' levels deeper than 0.1 eV were 0.4 eV from measured ones on average, and anion vacancies' 0.2 eV."}}, "run_times": {"this_property": ["Our DFT code, r²SCAN DFPT permittivity and Born charges with their ground state (8 atoms, 128 k-points, 432-point k-mesh for the density and further k-points of its own for the field's response): 76 s on 16 vCPUs (AMD EPYC).", "Our DFT code, RPA@r²SCAN dielectric matrix at one q-point with its ground state (8 atoms, 4 k-points, 722 empty bands, 150 eV screening cutoff): 18 s on 16 vCPUs (Intel Xeon).", "Our DFT code, DD-RSH-CAM single point (8 atoms, 5×5×5 k-mesh): 8.6 min on 16 vCPUs (AMD EPYC 7R43).", "Our DFT code, DD-RSH-CAM's screened stand-in single point with band energies (8 atoms, 5×5×5 k-mesh, bands at 3 k-points): 3.4 min on 16 vCPUs (Intel Xeon).", "Our DFT code, r²SCAN single point (8 atoms, 48 k-points): 5 s on 4 vCPUs (AMD EPYC 9R45).", "Our DFT code, HSE06 single point with band energies (8 atoms, 5×5×5 k-mesh, bands at 3 k-points): 2.9 min on 16 vCPUs (AMD EPYC).", "Our DFT code, r²SCAN single point with band energies (8 atoms, 135 k-points, bands at 4 k-points): 10 s on 4 vCPUs (Intel Xeon 6975P-C).", "Our DFT code, r²SCAN DFPT Γ-point phonons, permittivity and Born charges with their ground state (8 atoms, 128 k-points, 432-point k-mesh for the density and further k-points of its own for the field's response): 55 s on 16 vCPUs (AMD EPYC).", "pydefect, finite-size charge corrections, 12 runs: 2 to 3 s each on 4 vCPUs (AMD EPYC), summing to 26 s.", "Its runs, timed or not, include those on the perfect crystal, and the semilocal search for the defect's structures."]}}